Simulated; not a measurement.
{"defect": "a vacancy of O", "place": "0.4 Å into the amorphous SiO₂ from interface 1, β-Ga₂O₃(010) under amorphous SiO₂", "stack": "amorphous SiO₂ on β-Ga₂O₃(010)", "series": ["the O vacancy in a stack of amorphous SiO₂ on β-Ga₂O₃(010), by its depth at interface 1, β-Ga₂O₃(010) under amorphous SiO₂"], "model": "The clean cell has 280 atoms and is 12.2 × 11.6 Å in the plane. It repeats 12 Å of β-Ga₂O₃ and 13 Å of amorphous SiO₂, with no vacuum. The periodic stack has 12 Å of β-Ga₂O₃(010), at its own lattice, and 13 Å of amorphous SiO₂, with two abrupt interfaces and no hydrogen. The glass was melted and quenched between the crystal's faces, with springs to keep the crystal whole, on the learned potential NEP89, and then annealed on the learned potential PET-MAD, while a restraint kept the layers from polarising along the normal. This one was chosen from 10 that r²SCAN relaxed, by their energies, gaps, built-in fields and odd coordinations. r²SCAN aged it by keeping whichever of 350 local disturbances lowered it, and relaxed its atoms and its period. In r²SCAN the clean stack has filled states on the interfaces' O up to 0.9 eV over the crystal's valence edge, which can take a hole from a defect. It is one model of many possible local structures.", "method": "Plane-wave PAW DFT in our DFT code, with waves that fade out about a cutoff of 510 eV and end at 561, the one k-point (¼, ¼, ¼) and 0.01 eV of Gaussian smearing. The meta-GGA r²SCAN and the screened hybrid HSE06 each relaxed all the atoms, at a fixed lattice. The learned potential PET-MAD, which knows no charge, relaxed 54 starts near this site and proposed 22 forms. Rough neutral single points, and then the relaxed states' orbitals, suggested which charges could be stable with the Fermi level between about -0.5 and 5.8 eV on HSE06's scale below. No charge past ±4 was tried, nor past ±2 in a cell that differs from the clean one only by an O atom or an added H. r²SCAN relaxed the likeliest forms, and some that were built by rule, with the charge +2, +1 or 0. In each charge that it held, it also relaxed any new form among the lowest two that another learned potential found from those forms and 32 or more distortions. That search had two rounds, whose starts and forms are counted together, repeats included. The second had more and other distortions, and handed up to twice as many forms to r²SCAN. HSE06 relaxed the lowest of them and further starts, with the charge +2, +1 or 0. Each charge's lowest state was then solved again, in every functional, with a free spin and a search for lower electronic states. A charge counts only if it stays at the defect. Its periodic images are removed by this study's own solution of Komsa and Pasquarello's model, with a Gaussian charge and a fitted dipole between layers of calculated permittivity, lined up at the far atoms. As a check, HSE06 relaxed each state again in a cell of twice the area, without that search. A layer's band edges are calculated apart, in the same functional on a k-mesh, and lined up by the potential at its inner atoms. They are the bulk material's, and lack a thin layer's confinement, though a monolayer's are those of the lone sheet. A crystal's have r²SCAN's shift from spin–orbit coupling, which nothing else has, and a glass's lie in the tails of its bands. No energy has vibrations or temperature.", "known_errors": "Against 10 measured levels of dangling bonds at Si and SiC under SiO₂, HSE06 was 0.58 eV off on average (28% of the gap). That failed our check, as it did no better between like cases than predicting no change. On Si its +1/0 levels were on average 0.31 eV too low (28%), and its 0/−1 levels 0.13 eV too high (12%). On SiC those of a C adatom over a second-layer C, which may not be the measured centre, were 2.01 eV too high (62%). Against 46 measured levels of main-group defects in bulk crystals, placed in the middle of such stacks' channels, HSE06 gave a value for 43, and was 0.13 eV off on average (7% of the gap). That missed our marks, but beat predicting no change between like cases. Against 24 measured levels of transition metals placed likewise, HSE06 was 0.18 eV off on average (13% of the gap). That passed our check. Against 9 measured levels in insulators, which are less surely assigned, HSE06 gave a value for 7, and was 0.54 eV off on average (8% of the insulator's calculated gap), mostly too low. That missed our marks, but beat predicting no change between like cases. Against 36 measured valence offsets at insulators, HSE06 was 0.73 eV off on average (36% of their size), mostly too low. That missed our marks, but beat predicting no change between like cases. HSE06's isotropic hyperfine couplings were a median of 22% from 9 measured ones. That missed our marks, but beat predicting no change between like cases. This stack's HSE06 barrier for holes from β-Ga₂O₃ into amorphous SiO₂, as a mean over its interfaces, is 0.86 eV (86%) under the median of 3 laboratories' measurements, which span 0.8 eV. A 4×4 k-mesh moved r²SCAN's formation energies of seven defects by up to 0.03 eV (about 1%) in a stack on Si that is 12 Å wide, and a Si vacancy's by 0.18 eV (about 5%) in one of 11 Å. The search for forms had one round unless the method says two, and it can miss a lower one, above all in a glass. After one round, a harder search put some charge over 0.1 eV lower in r²SCAN in 18 of 70 random defects, by 0.55 eV on average (19% of those formation energies) and up to 1.3. After two, a third round did so in 8 of 50 others, by 0.47 eV on average (23% of those formation energies) and up to 1.0. A state with fewer than two unpaired electrons had our DFT code's light search for lower electronic states, and its standard one lowered none of 180 such states. In 139 defects, VASP's r²SCAN levels on the same structures differed by 0.02 eV on average (0.8% of the first layer's HSE06 gap).", "notes": ["A cell of twice the area moves HSE06's energy of charge +2 by -0.29 eV and +1 by -0.28 eV, so the values aren't converged to better than that.", "The defect may have further levels in its own layer's wider gap, since a charge whose orbital lies in the bands of β-Ga₂O₃ can't be kept on it here."], "conventions": "Edges, levels and orbitals count from each functional's own valence edge of β-Ga₂O₃, where that layer comes nearest to the defect. A formation energy has the Fermi level there, and exchanges atoms with O₂ molecules. Atoms keep their numbers in the clean stack. The near atoms' places count from the defect's centre, with z across the layers. Each is at its periodic image nearest that, so a bond may cross the cell's edge. An IAO charge is an atom's charge in our DFT code's intrinsic atomic orbitals. A distortion includes any shift of whole layers against each other, which so small a cell can exaggerate.", "the_site_in_the_clean_stack_in_HSE06": {"atoms": [{"atom": "O270", "bonds_angstrom": ["Si 1.673", "Ga 1.876", "Ga 1.992"], "bond_angles_degrees": [88.0, 125.5, 133.4], "iao_charge": -0.83}], "distances_between_its_neighbours_angstrom": [2.69, 3.26, 3.26]}, "band_edges_eV": {"HSE06": {"β-Ga₂O₃": {"valence": 0.0, "conduction": 4.19}, "amorphous SiO₂": {"valence": -0.53, "conduction": 6.94}}, "HISS": {"β-Ga₂O₃": {"valence": 0.0, "conduction": 5.35}, "amorphous SiO₂": {"valence": -0.55, "conduction": 7.99}}, "TASK": {"β-Ga₂O₃": {"valence": 0.0, "conduction": 4.22}, "amorphous SiO₂": {"valence": -0.61, "conduction": 7.89}}, "r²SCAN": {"β-Ga₂O₃": {"valence": 0.0, "conduction": 3.02}, "amorphous SiO₂": {"valence": -0.53, "conduction": 5.83}}, "G₀W₀ from HSE06, in the bulk crystal, on HSE06's scale, with no like correction to the defect's levels": {"known_error": "G₀W₀'s edges aren't shown to be better than the hybrids'. It has no vertex terms or vibrations, its gap of Si is 1.41 eV, or 26% over the 1.12 measured at room temperature, and a start from r²SCAN made seven crystals' gaps 6 to 15% narrower.", "β-Ga₂O₃": {"valence": -1.09, "conduction": 4.38}}}, "lowest held charges as the Fermi level rises through the gap of β-Ga₂O₃": {"HSE06": ["+2", "0"], "HISS": ["+2", "0"], "TASK": ["+2", "0"], "r²SCAN": ["+2", "0"]}, "charge_transition_levels": [{"charges": "+2/+1", "eV": {"HSE06": 3.75, "HISS": 4.48, "TASK": 2.95, "r²SCAN": 2.75}, "against β-Ga₂O₃": {"in the gap": ["HSE06", "HISS", "TASK", "r²SCAN"]}, "in_HSE06": {"both_charges_can_be_the_lowest": false, "mass_weighted_distortion_angstrom_root_u": 6.4, "note": "The two charges differ in their bonds, so the distortion and any relaxation energy include that rebonding, which may have a barrier.", "from the edges of β-Ga₂O₃, eV": {"over_valence": 3.75, "under_conduction": 0.44}, "from the edges of amorphous SiO₂, eV": {"over_valence": 4.28, "under_conduction": 3.19}, "at the fixed atoms of charge +1": {"vertical_level_eV": 1.38, "relaxation_energy_eV": 2.37}, "eV in a cell of twice the area": 3.76}}, {"charges": "+2/0", "eV": {"HSE06": 3.1, "HISS": 3.79, "TASK": 2.41, "r²SCAN": 2.17}, "against β-Ga₂O₃": {"in the gap": ["HSE06", "HISS", "TASK", "r²SCAN"]}, "in_HSE06": {"both_charges_can_be_the_lowest": true, "mass_weighted_distortion_angstrom_root_u": 18.5, "note": "The two charges differ in their bonds, so the distortion and any relaxation energy include that rebonding, which may have a barrier.", "from the edges of β-Ga₂O₃, eV": {"over_valence": 3.1, "under_conduction": 1.1}, "from the edges of amorphous SiO₂, eV": {"over_valence": 3.62, "under_conduction": 3.85}, "eV in a cell of twice the area": 3.25}}, {"charges": "+1/0", "eV": {"HSE06": 2.44, "HISS": 3.1, "TASK": 1.87, "r²SCAN": 1.59}, "against β-Ga₂O₃": {"in the gap": ["HSE06", "HISS", "TASK", "r²SCAN"]}, "in_HSE06": {"both_charges_can_be_the_lowest": false, "mass_weighted_distortion_angstrom_root_u": 16.4, "note": "The two charges differ in their bonds, so the distortion and any relaxation energy include that rebonding, which may have a barrier.", "from the edges of β-Ga₂O₃, eV": {"over_valence": 2.44, "under_conduction": 1.76}, "from the edges of amorphous SiO₂, eV": {"over_valence": 2.97, "under_conduction": 4.51}, "at the fixed atoms of charge +1": {"vertical_level_eV": 4.62, "relaxation_energy_eV": 2.18}, "eV in a cell of twice the area": 2.74}}], "U = E(q+1) + E(q−1) − 2E(q), in eV, by q": {"+1": {"HSE06": -1.32, "HISS": -1.38, "TASK": -1.07, "r²SCAN": -1.16}}, "charge_states": [{"charge": "+2", "formation_energy_eV": {"HSE06": -1.71, "HISS": -2.69, "r²SCAN": 0.25}, "in_HSE06": {"net_spin_moment_mu_B": 0, "atoms": [{"atom": "Si192", "bonds_angstrom": {"O216": 1.558, "O242": 1.623, "O229": 1.651, "O205": 1.697}, "bond_angles_degrees": [93.0, 104.0, 111.2, 111.7, 114.9, 118.5], "iao_charge": 1.8, "iao_charge_in_the_clean_stack": 1.79}, {"atom": "Ga61", "bonds_angstrom": {"O146": 1.797, "O156": 1.801, "O126": 1.921, "O157": 2.021}, "bond_angles_degrees": [90.4, 90.4, 105.7, 113.7, 126.8, 130.2], "iao_charge": 1.18, "iao_charge_in_the_clean_stack": 1.19}, {"atom": "Ga62", "bonds_angstrom": {"O146": 1.811, "O116": 1.842, "O132": 1.899, "O151": 1.903}, "bond_angles_degrees": [90.2, 96.7, 97.5, 98.3, 101.4, 157.8], "iao_charge": 1.19, "iao_charge_in_the_clean_stack": 1.14}, {"atom": "Ga51", "bonds_angstrom": {"O129": 1.794, "O134": 1.805, "O106": 1.837, "O111": 2.065}, "bond_angles_degrees": [86.0, 92.4, 105.6, 108.5, 130.8, 135.9], "iao_charge": 1.16, "iao_charge_in_the_clean_stack": 1.15}, {"atom": "O205", "bonds_angstrom": {"Si182": 1.67, "Si192": 1.697, "Ga58": 2.151}, "bond_angles_degrees": [89.1, 120.0, 150.5], "iao_charge": -0.87, "iao_charge_in_the_clean_stack": -0.86}, {"atom": "Ga59", "bonds_angstrom": {"O258": 1.778, "O125": 1.813, "O137": 1.954, "O156": 1.974}, "bond_angles_degrees": [85.3, 94.6, 104.8, 107.4, 127.6, 139.1], "iao_charge": 1.17, "iao_charge_in_the_clean_stack": 1.16}, {"atom": "O126", "bonds_angstrom": {"Ga45": 1.883, "Ga52": 1.89, "Ga61": 1.921}, "bond_angles_degrees": [111.2, 120.6, 128.2], "iao_charge": -0.76, "iao_charge_in_the_clean_stack": -0.78}], "distances_across_the_defect_angstrom": {"Ga61–Ga62": 3.24, "Si192–Ga62": 4.5, "Si192–Ga61": 5.46}, "new_bonds_angstrom": {"Ga51–O111": 2.06, "Ga58–O205": 2.15, "Ga61–O126": 1.92, "Si192–O205": 1.7}, "broken_bonds_angstrom": {"Ga51–O205": 3.57, "Ga59–O126": 2.9}, "largest_move_of_a_host_atom_angstrom": {"within 5 Å": 1.41, "beyond": 0.93}, "included_correction_for_periodic_images_eV": 0.37, "near_atoms_angstrom": {"Ga62": [0.21, -1.63, -1.37], "O146": [1.96, -1.24, -1.12], "O229": [-2.32, 0.67, -1.15], "O116": [-0.16, -0.37, -2.67], "O242": [-2.26, 0.57, 1.43], "O151": [-1.54, -2.24, -0.94], "Ga61": [2.71, 0.37, -0.9], "Si192": [-2.49, 1.6, 0.2], "O156": [2.0, 2.02, -1.08], "Ga53": [-1.33, 1.05, -2.64], "O154": [0.41, -3.22, 0.28], "O216": [-1.61, 2.88, 0.12], "O157": [3.22, 0.78, 1.01], "O147": [1.33, 2.31, 2.27], "Si170": [-1.15, -3.59, -0.03], "O113": [-0.68, 2.75, -2.61], "Si169": [-3.42, -0.56, 1.79], "O132": [0.68, -3.03, -2.56], "Ga58": [-4.22, -0.01, -1.15], "O205": [-4.15, 1.86, -0.08], "O126": [3.79, 0.66, -2.47], "Ga59": [3.65, 3.09, -0.88], "O258": [3.38, 3.45, 0.84], "Ga45": [2.76, 0.54, -4.04], "O125": [3.22, 3.77, -2.51], "O134": [-4.66, 1.46, -2.69], "O137": [5.5, 2.46, -0.97], "Si182": [-5.55, 2.72, 0.2], "Ga52": [5.63, 1.08, -2.56], "O106": [-3.24, 3.48, -4.32], "Ga51": [-4.77, 3.13, -3.36], "O129": [-5.34, 4.72, -2.77], "O111": [-6.66, 2.59, -4.0]}}, "change of HSE06's formation energy in a cell of twice the area, eV": -0.29}, {"charge": "+1", "formation_energy_eV": {"HSE06": 2.04, "HISS": 1.79, "r²SCAN": 3.0}, "in_HSE06": {"net_spin_moment_mu_B": 1, "atoms": [{"atom": "Si192", "bonds_angstrom": {"O216": 1.557, "O242": 1.623, "O229": 1.649, "O205": 1.695}, "bond_angles_degrees": [92.7, 104.8, 111.0, 111.3, 115.4, 118.1], "iao_charge": 1.79, "iao_charge_in_the_clean_stack": 1.79}, {"atom": "Ga61", "bonds_angstrom": {"O146": 1.788, "O156": 1.799, "O126": 1.917, "O157": 2.042}, "bond_angles_degrees": [90.4, 90.8, 104.6, 113.4, 126.6, 131.9], "iao_charge": 1.14, "iao_charge_in_the_clean_stack": 1.19}, {"atom": "Ga62", "bonds_angstrom": {"O116": 1.888, "O146": 1.905, "O151": 2.061}, "bond_angles_degrees": [93.9, 97.4, 141.8], "iao_charge": 0.84, "iao_charge_in_the_clean_stack": 1.14}, {"atom": "Ga51", "bonds_angstrom": {"O129": 1.79, "O134": 1.805, "O106": 1.835, "O111": 2.074}, "bond_angles_degrees": [85.6, 91.5, 106.3, 108.8, 129.8, 136.2], "iao_charge": 1.16, "iao_charge_in_the_clean_stack": 1.15}, {"atom": "O205", "bonds_angstrom": {"Si182": 1.665, "Si192": 1.695, "Ga58": 2.175}, "bond_angles_degrees": [88.6, 119.6, 151.2], "iao_charge": -0.87, "iao_charge_in_the_clean_stack": -0.86}, {"atom": "Ga59", "bonds_angstrom": {"O258": 1.782, "O125": 1.813, "O137": 1.95, "O156": 1.97}, "bond_angles_degrees": [85.1, 94.1, 104.0, 107.8, 126.9, 140.5], "iao_charge": 1.17, "iao_charge_in_the_clean_stack": 1.16}, {"atom": "O126", "bonds_angstrom": {"Ga52": 1.875, "Ga45": 1.881, "Ga61": 1.917}, "bond_angles_degrees": [110.4, 122.2, 127.4], "iao_charge": -0.76, "iao_charge_in_the_clean_stack": -0.78}, {"atom": "O132", "bonds_angstrom": {"Ga56": 1.849, "Ga50": 1.934, "Ga46": 2.101}, "bond_angles_degrees": [98.2, 121.1, 123.0], "iao_charge": -0.77, "iao_charge_in_the_clean_stack": -0.76}], "distances_across_the_defect_angstrom": {"Ga61–Ga62": 3.0, "Si192–Ga62": 3.93, "Si192–Ga61": 5.47}, "new_bonds_angstrom": {"Ga51–O111": 2.07, "Ga58–O205": 2.17, "Ga61–O126": 1.92, "Si192–O205": 1.69}, "broken_bonds_angstrom": {"Ga51–O205": 3.55, "Ga59–O126": 2.91, "Ga62–O132": 2.54}, "largest_move_of_a_host_atom_angstrom": {"within 5 Å": 1.39, "beyond": 0.92}, "hirshfeld_spins": {"Ga62": 0.57, "O146": 0.09}, "hyperfine_couplings_MHz": [{"atom": "Ga62", "isotope": "Ga-69", "isotropic": 5140.8, "principal_values": [5059.8, 5067.0, 5295.5]}, {"atom": "O146", "isotope": "O-17", "isotropic": -110.9, "principal_values": [-140.0, -96.7, -96.0]}, {"atom": "O151", "isotope": "O-17", "isotropic": -94.1, "principal_values": [-111.5, -85.4, -85.4]}, {"atom": "O116", "isotope": "O-17", "isotropic": -59.7, "principal_values": [-78.6, -50.5, -50.1]}], "localised_orbitals": [{"eV": 2.19, "spin": "up", "filling": 1.0, "share_on_the_near_atoms": 0.91, "largest_shares": {"Ga62": 0.55, "O146": 0.1}}, {"eV": 4.24, "spin": "down", "filling": 0.0, "share_on_the_near_atoms": 0.56, "largest_shares": {"Ga62": 0.28, "O146": 0.06}}], "included_correction_for_periodic_images_eV": 0.09, "near_atoms_angstrom": {"Ga62": [0.12, -1.09, -0.97], "O146": [2.01, -1.22, -1.18], "O116": [-0.15, -0.29, -2.66], "O229": [-2.36, 0.67, -1.19], "O242": [-2.27, 0.57, 1.4], "Ga61": [2.72, 0.4, -0.94], "O151": [-1.59, -2.25, -0.95], "Si192": [-2.5, 1.6, 0.17], "O156": [2.02, 2.05, -1.08], "Ga53": [-1.35, 1.08, -2.67], "O216": [-1.59, 2.86, 0.09], "O154": [0.4, -3.27, 0.35], "O157": [3.26, 0.77, 0.99], "O147": [1.36, 2.29, 2.28], "Si170": [-1.14, -3.57, -0.08], "Si169": [-3.42, -0.56, 1.77], "O113": [-0.71, 2.78, -2.64], "O132": [0.64, -2.95, -2.63], "Ga46": [0.15, -1.53, -4.11], "Ga50": [2.53, -2.57, -2.51], "Ga58": [-4.25, -0.02, -1.16], "O205": [-4.15, 1.88, -0.09], "O126": [3.79, 0.7, -2.5], "Ga59": [3.66, 3.12, -0.89], "O258": [3.41, 3.45, 0.84], "Ga45": [2.74, 0.54, -4.06], "Ga56": [0.01, -4.68, -2.65], "O125": [3.23, 3.79, -2.52], "O134": [-4.68, 1.46, -2.7], "O137": [5.5, 2.47, -0.98], "Si182": [-5.55, 2.73, 0.19], "Ga52": [5.62, 1.09, -2.57], "O106": [-3.25, 3.49, -4.31], "Ga51": [-4.78, 3.14, -3.35], "O129": [-5.38, 4.71, -2.77], "O111": [-6.66, 2.59, -4.02]}}, "change of HSE06's formation energy in a cell of twice the area, eV": -0.28, "higher_forms_without_the_electronic_search": {"HSE06": [{"eV_higher": 0.05, "net_spin_moment_mu_B": 1, "new_bonds_angstrom": {"Ga51–O111": 2.01, "Ga58–O205": 2.17, "Si192–O205": 1.69}, "broken_bonds_angstrom": {"Ga51–O205": 3.6, "Ga60–O118": 2.57}}], "r²SCAN": [{"eV_higher": 0.14, "net_spin_moment_mu_B": 1, "new_bonds_angstrom": {"Ga51–O111": 2.02, "Ga58–O205": 2.17, "Si192–O205": 1.69}, "broken_bonds_angstrom": {"Ga51–O205": 3.59, "Ga60–O118": 2.54}}, {"eV_higher": 0.5, "net_spin_moment_mu_B": 1, "new_bonds_angstrom": {"Ga61–O126": 1.89}, "broken_bonds_angstrom": {"Ga59–O126": 3.03}}]}}, {"charge": "0", "formation_energy_eV": {"HSE06": 4.48, "HISS": 4.89, "r²SCAN": 4.59}, "in_HSE06": {"net_spin_moment_mu_B": 0, "atoms": [{"atom": "Si192", "bonds_angstrom": {"O216": 1.582, "O242": 1.619, "O229": 1.695, "Ga62": 2.42}, "bond_angles_degrees": [87.6, 104.2, 104.6, 110.7, 118.0, 126.8], "iao_charge": 1.47, "iao_charge_in_the_clean_stack": 1.79}, {"atom": "Ga61", "bonds_angstrom": {"O146": 1.819, "O156": 1.838, "O126": 1.893, "O238": 2.091, "O157": 2.273}, "iao_charge": 1.15, "iao_charge_in_the_clean_stack": 1.19}, {"atom": "Ga62", "bonds_angstrom": {"O146": 1.858, "O116": 1.877, "O151": 2.107, "Si192": 2.42}, "bond_angles_degrees": [92.5, 94.3, 94.7, 100.1, 121.5, 140.3], "iao_charge": 0.71, "iao_charge_in_the_clean_stack": 1.14}, {"atom": "Ga59", "bonds_angstrom": {"O258": 1.791, "O125": 1.83, "O137": 1.893, "O156": 1.936}, "bond_angles_degrees": [86.7, 97.5, 105.0, 109.1, 123.3, 135.5], "iao_charge": 1.16, "iao_charge_in_the_clean_stack": 1.16}, {"atom": "O126", "bonds_angstrom": {"Ga45": 1.867, "Ga61": 1.893, "Ga52": 1.91}, "bond_angles_degrees": [113.2, 121.0, 125.2], "iao_charge": -0.76, "iao_charge_in_the_clean_stack": -0.78}, {"atom": "O132", "bonds_angstrom": {"Ga56": 1.83, "Ga50": 1.891, "Ga46": 2.063}, "bond_angles_degrees": [98.8, 122.1, 127.8], "iao_charge": -0.78, "iao_charge_in_the_clean_stack": -0.76}], "distances_across_the_defect_angstrom": {"Si192–Ga62": 2.42, "Ga61–Ga62": 3.0, "Si192–Ga61": 4.37}, "new_bonds_angstrom": {"Ga61–O126": 1.89, "Ga61–O238": 2.09, "Ga62–Si192": 2.42}, "broken_bonds_angstrom": {"Ga59–O126": 3.04, "Ga62–O132": 2.95}, "largest_move_of_a_host_atom_angstrom": {"within 5 Å": 1.24, "beyond": 0.32}, "localised_orbitals": [{"eV": 0.9, "spin": "both", "filling": 1.0, "share_on_the_near_atoms": 0.89, "largest_shares": {"Ga62": 0.28, "Si192": 0.2, "O216": 0.1, "O242": 0.07}}], "included_correction_for_periodic_images_eV": 0.0, "near_atoms_angstrom": {"Ga62": [0.05, -0.77, -0.95], "Si192": [-1.3, 0.93, 0.11], "O242": [-1.89, 0.22, 1.44], "O146": [1.83, -1.24, -1.19], "O216": [-0.98, 2.48, 0.19], "O229": [-2.38, 0.79, -1.18], "O116": [-0.22, -0.33, -2.75], "O151": [-1.48, -2.22, -0.97], "O156": [2.1, 1.89, -1.08], "Ga61": [2.88, 0.23, -0.95], "Ga53": [-1.42, 1.04, -2.77], "O154": [0.4, -3.41, 0.41], "O157": [3.22, 0.95, 1.18], "O147": [1.37, 2.37, 2.37], "Si170": [-1.1, -3.57, -0.1], "Si169": [-3.31, -0.54, 1.72], "O113": [-0.69, 2.71, -2.62], "O132": [0.62, -3.05, -2.74], "O238": [4.1, -1.05, 0.17], "Ga50": [2.45, -2.61, -2.51], "Ga46": [0.13, -1.61, -4.13], "O126": [3.82, 0.58, -2.55], "Ga59": [3.6, 3.11, -0.88], "O258": [3.28, 3.58, 0.82], "Ga45": [2.74, 0.49, -4.07], "Ga56": [0.02, -4.77, -2.64], "O125": [3.14, 3.77, -2.52], "O137": [5.4, 2.57, -1.05], "Ga52": [5.62, 1.2, -2.66]}}, "change of HSE06's formation energy in a cell of twice the area, eV": 0.02, "higher_forms_without_the_electronic_search": {"r²SCAN": [{"eV_higher": 0.69, "net_spin_moment_mu_B": 0, "new_bonds_angstrom": {"Ga61–Si192": 2.59}}, {"eV_higher": 0.96, "net_spin_moment_mu_B": 0, "new_bonds_angstrom": {"Ga51–O111": 2.1, "Ga58–O205": 2.22, "Ga61–O126": 1.93, "Si192–O205": 1.69}, "broken_bonds_angstrom": {"Ga51–O205": 3.51, "Ga59–O126": 2.93, "Ga62–O132": 3.19, "Ga62–O151": 2.43}}]}}], "to_add_to_HSE06's_formation_energies_eV": {"with O from amorphous SiO₂ that is in equilibrium with the element Si": -4.29}, "agreement_of_the_functionals": {"formation_energies_of_one_sign": "2 of 3"}, "run_times": ["r²SCAN relaxation in our DFT code, 17 runs (279 to 280 atoms): 73 to 1,591 s each on 16 vCPUs (AMD EPYC, AMD EPYC 9755, Intel Xeon).", "search of the defect's forms with the learned potential PET-MAD, 2 runs (279 atoms): 253 to 333 s each on 16 vCPUs (AMD EPYC).", "r²SCAN single point with a search for lower states in our DFT code, 4 runs (279 to 280 atoms): 136 to 382 s each on 16 vCPUs (AMD EPYC, AMD EPYC 9755).", "r²SCAN rough single points on the proposed forms in our DFT code, 3 runs (279 atoms): 193 to 308 s each on 16 vCPUs (Intel Xeon).", "relaxations with a learned potential, and not DFT, 6 runs (279 atoms): 4 to 10 s each on one shared H100.", "HSE06 relaxation in our DFT code, 3 runs (279 to 280 atoms): 521 to 789 s each on 16 vCPUs (AMD EPYC, AMD EPYC 9755, Intel Xeon).", "HSE06 single point with a search for lower states in our DFT code, 7 runs (279 to 280 atoms): 703 to 4,988 s each on 32 vCPUs (AMD EPYC, Intel Xeon).", "HSE06 relaxation in our DFT code, 2 runs (279 atoms): 591 to 1,197 s each on 32 vCPUs (AMD EPYC, AMD EPYC 9755).", "HISS single point with a search for lower states in our DFT code, 4 runs (279 to 280 atoms): 725 to 1,942 s each on 32 vCPUs (AMD EPYC, Intel Xeon).", "TASK single point with a search for lower states in our DFT code, 4 runs (279 to 280 atoms): 152 to 408 s each on 16 vCPUs (AMD EPYC, Intel Xeon, Intel Xeon 6975P-C, Intel Xeon Platinum 8488C).", "HSE06 relaxation in our DFT code, 4 runs (559 to 560 atoms): 33 to 105 s each on one H100."]}